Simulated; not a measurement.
{"step": "CHC* → CH* + C*", "face": "hexagonal MoSi₂(10-11)", "about": "Part of a network of reactions for the thermal atomic layer deposition of MoSi2 on itself. The slab was cut from the crystal at rev-vdW-DF2's lattice (a = 4.612, c = 6.600 Å), and is 6.8 Å thick, with its lowest 45% of atoms held and Si outermost. In rev-vdW-DF2 it had the lowest surface energy, by only 0.7%, of 24 endings of 6 low-index faces that aren't polar, each in its smallest cell, at chemical potentials midway between those of the film's equilibria with its two neighbouring solids. In rev-vdW-DF2's tests of this slab with Cl, CO and an adatom, a finer k-mesh than the energies' moved an energy of adsorption by up to 0.02 eV (1.5%), a wider cell (where the site was the same) by 0.02 eV (1.3%), and more held layers by 0.03 eV (2.0%), where the percentages are of those energies' mean size. The solid MoSi2 of a cycle's reactions is the usual form, against which this one's static energy is +0.028 eV an atom in rev-vdW-DF2. The film is taken to be this form of the crystal, though it may grow in another, or be amorphous.", "method": "Plane-wave PAW DFT in our DFT code. rev-vdW-DF2 made the structures and vibrations, from starts that learned potentials proposed, and r²SCAN+rVV10, optB88-vdW and RPBE are single points on those structures. optB88-vdW is close kin to rev-vdW-DF2, so their agreement shows little, and RPBE has no dispersion, so it binds large fragments too weakly. A star marks what is adsorbed. Each fragment is alone in its cell on a clean face, where a film that grows is crowded and rough. Energies are electronic, with no zero-point energy unless they say so. The slab is Mo18Si42, with its lowest 27 atoms held, in a cell of 1.07 nm² by 22.5 Å, with a dipole correction. Its k-mesh is 2×2 shifted for structures and 3×3 for energies, which are extrapolated from a Gaussian smearing of 0.2 eV. Each energy had a search for lower electronic states. rev-vdW-DF2's also tested for a magnet, and the other methods have spin only where it found one. Wavenumbers are with the slab held still, so by the reduced mass the stretch of a bond to one of its atoms is too low, by up to about half where that atom is much the lighter. Reactants and products are each at their lowest found, and apart, from runs that aren't among those timed here. Atoms count as bonded within 1.22 times the sum of their covalent radii plus 0.1 Å, and hollows of different stacking aren't told apart.", "search": "The learned potential PET-MAD began 18 scans and 40 guesses with the bonds half made, and refined the lowest, which it also tried at 24 other places. Another learned potential climbed from 32 copies of the lowest tops. DFT tried 3 of the lowest paths, and a lower one may exist. Moves between sites and conformers are taken to be faster than the step. One calculator jumped between all these structures, which is the likely cause of any warning on its trajectory's energy.", "known_errors": ["Against 15 barriers of small molecules on Ru, Rh, Ir and NiAl, derived from measurements (three are those of functionals that match molecular beams, one of them RPBE), the mean absolute error was 0.41 eV (46% of the mean size) in rev-vdW-DF2, 0.50 (55%) in r²SCAN+rVV10, 0.35 (39%) in optB88-vdW and 0.16 (18%) in RPBE. On average rev-vdW-DF2 put the 7 from the gas 0.56 eV (77%) too low, the 5 splittings on the surface 0.29 eV (31%) too low and the 3 recombinations 0.28 eV (22%) too high. In rev-vdW-DF2, 29 differences between them of over 0.2 eV (0.87 on average) were 58% off, and 86% had the right sign. So rev-vdW-DF2 missed our pass mark (0.2 eV and 25%, with differences under 50% off and 85% right in sign). RPBE met it. Trends between faces are barely tested. No measured case had a halogen, a precursor or a large ligand, or was on Mo or a silicide.", "A random 162 steps were searched again on PET-MAD alone, about three times as hard and from another seed. In rev-vdW-DF2 its top was over 0.1 eV lower (about 14% of a typical barrier) in 24, and that much higher in 11. Only 10 of the lower ones were converged saddles that lead to the products, and those were at most 0.5 eV lower.", "As a test of the program alone, VASP made r²SCAN+rVV10 single points on the same structures for 1099 steps of smaller fragments without spin. Its barriers differed from our DFT code's by a mean 0.004 eV (0.6% of their mean size), and by at most 0.03."], "outcome": "The top is a saddle that was converged on DFT's forces, with a negative curvature along its mode. DFT relaxations from its two sides gave the structures before and after it. Those could stop at 0.05 eV/Å, so either may be a shelf and no true minimum.", "top_above_the_reactants_eV": {"rev-vdW-DF2": 1.97, "r²SCAN+rVV10": 2.15, "optB88-vdW": 2.01, "RPBE": 1.94, "range": "0.21 eV, 10% of their mean size (0.18 eV without RPBE)"}, "reaction_energy_eV": {"rev-vdW-DF2": 0.25, "r²SCAN+rVV10": 0.13, "optB88-vdW": 0.3, "RPBE": 0.21, "range": "0.17 eV, 76% of their mean size (0.17 eV without RPBE)", "signs": "agree"}, "rates": {"about": "By transition-state theory, at kT/h over the highest in free energy of the top and the two sides, with no tunnelling, diffusion or count of equivalent paths. Where two fragments meet, a constant is per site, and is to be multiplied by both coverages. The adsorbate's atoms vibrate harmonically on a rigid slab, with imaginary modes and those under 50 cm⁻¹ raised to that, which understates the entropy of what is loosely bound.", "°C": [200, 300, 400], "forward": {"rev-vdW-DF2_zero_point_change_to_the_top_eV": -0.09, "rev-vdW-DF2_prefactor_over_the_top_at_300_°C_per_s": "1.2e+13", "log10_rate_constant_per_s": {"rev-vdW-DF2": [-6.9, -3.4, -0.8], "r²SCAN+rVV10": [-8.9, -5.0, -2.2], "optB88-vdW": [-7.4, -3.8, -1.2], "RPBE": [-6.7, -3.2, -0.7], "range": [2.2, 1.8, 1.5], "range_without_RPBE": [2.0, 1.6, 1.4]}}, "backward": {"rev-vdW-DF2_zero_point_change_to_the_top_eV": -0.04, "rev-vdW-DF2_prefactor_over_the_top_at_300_°C_per_s": "8.6e+12", "log10_rate_constant_per_s": {"rev-vdW-DF2": [-5.0, -1.8, 0.4], "r²SCAN+rVV10": [-8.2, -4.5, -1.9], "optB88-vdW": [-4.9, -1.8, 0.4], "RPBE": [-5.2, -2.0, 0.3], "range": [3.3, 2.7, 2.3], "range_without_RPBE": [3.3, 2.7, 2.3]}}}, "in_rev-vdW-DF2": {"apart": {"CHC*": "C to 1 Mo and 2 Si; C to 1 Mo and 1 Si", "CH*": "C to 1 Mo and 3 Si", "C*": "C to 2 Mo and 3 Si"}, "along_the_path": {"before": {"eV_against_the_top_on_the_structures_mesh": -1.24, "parting_C1–C2_Å": 1.44, "bonded": "C to 2 Mo and 2 Si; C to 1 Mo and 1 Si"}, "top": {"eV_against_the_top_on_the_structures_mesh": 0.0, "parting_C1–C2_Å": 1.89, "bonded": "C to 2 Mo and 3 Si; C to 1 Mo and 2 Si"}, "after": {"eV_against_the_top_on_the_structures_mesh": -1.68, "parting_C1–C2_Å": 2.81, "bonded": "C to 2 Mo and 3 Si; C to 1 Mo and 2 Si"}}, "at_the_top": {"bonds_to_the_slab_Å": {"C1–Si(s)": [1.97, 2.01, 2.01], "C1–Mo(s)": [2.21, 2.32], "C2–Si(s)": [1.84, 2.13], "C2–Mo(s)": [2.2]}, "own_bonds_Å": {"C1–C2": 1.89, "C2–H3": 1.09}, "bader_charge_e": -2.9, "bader_charges_e": {"C1": -1.79, "C2": -1.2, "H3": 0.09}, "work_function_eV": {"clean": 5.07, "with_it": 4.66}, "d_band_centre_of_the_bonded_atoms_when_clean_eV": -0.2, "largest_move_of_a_slab_atom_Å": 0.71, "wavenumbers_cm-1": "431i 355 440 490 513 611 839 895 3059", "structure_Å": "C1 0.00 0.00 -0.18; C2 1.22 -1.24 0.57; H3 0.86 -1.53 1.56; Mo(s) 0.41 0.97 -2.24; Mo(s) 0.19 -1.92 -1.25; Si(s) -1.81 -0.18 -0.93; Si(s) -0.57 1.92 0.02; Si(s) 1.92 0.43 0.21; Si(s) 2.59 -2.47 -0.50"}}, "run_times": ["a search for a fragment's poses with the learned potential PET-MAD (63 atoms): 101 s on 16 vCPUs (Intel Xeon).", "a search for a step's saddles with the learned potential PET-MAD (63 atoms): 709 s on 16 vCPUs (Intel Xeon).", "rev-vdW-DF2 search for a saddle and its ends in our DFT code, with the learned potential PET-MAD choosing the steps (63 atoms): 871 s on 16 vCPUs (Intel Xeon).", "rev-vdW-DF2 relaxation of a slab in our DFT code (60 atoms): 35 s on 16 vCPUs (Intel Xeon).", "rev-vdW-DF2 single point on a slab in our DFT code, with a search for lower electronic states, 3 runs (60 to 63 atoms): 17 to 304 s each on 16 vCPUs (AMD EPYC, Intel Xeon).", "r²SCAN+rVV10 single point on a slab in our DFT code, with a search for lower electronic states, 2 runs (60 to 63 atoms): 61 to 78 s each on 16 vCPUs (AMD EPYC).", "optB88-vdW single point on a slab in our DFT code, with a search for lower electronic states, 2 runs (60 to 63 atoms): 101 to 109 s each on 16 vCPUs (Intel Xeon).", "RPBE single point on a slab in our DFT code, with a search for lower electronic states, 2 runs (60 to 63 atoms): 22 to 34 s each on 16 vCPUs (AMD EPYC, Intel Xeon).", "searches for saddles and their ends with a learned potential, and not DFT (63 atoms): 14 s on one shared H100.", "rev-vdW-DF2 force constants of an adsorbate by finite differences in our DFT code (63 atoms): 148 s on 16 vCPUs (AMD EPYC)."]}